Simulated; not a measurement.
{"formula": "LaAgTeS", "space_group": "R-3m", "property": "band gap under pressure", "method": {"name": "r²SCAN+rVV10, from cells of slightly less and more volume with the shape and atoms relaxed, at 0 K", "program": "dft", "known_error": "In our tests of r²SCAN on nine mostly stiff crystals without moments, the gap's dE/d ln V was on average 1.0 eV from the measured one and its dE/dP 7 meV per GPa, though a soft crystal's error per GPa can be many times that."}, "notes": ["The slopes leave out spin–orbit coupling, which can change them.", "The remaining notes are on the crystal's structure and ground state.", "r²SCAN+rVV10 puts Cu's and Ag's filled d levels too high, so such a compound's gap is typically 0.6 to 1.1 eV too narrow, and can close.", "With spin–orbit coupling a gap in r²SCAN+rVV10 is usually too narrow, so it needn't be nearer the real one than the gap without."], "caution": "Some of these results are doubtful; see the notes after them.", "values": {"gap_slope_with_pressure_meV_per_GPa": 19.9, "gap_slope_with_log_volume_eV": -1.17, "least_direct_gap_slope_with_log_volume_eV": -0.81, "hydrostatic_bulk_modulus_GPa": 58.6}, "structure": {"cell": {"a": 4.676, "c": 35.118}, "sites": [["Ag", "6c", 0, 0, 0.1928], ["La", "6c", 0, 0, 0.3861], ["Te", "6c", 0, 0, 0.1115], ["S", "6c", 0, 0, 0.3034]], "relaxed_in": "r²SCAN+rVV10", "starting_structure": "a calculated one from the Alexandria database"}, "ground_state": {"method": "r²SCAN+rVV10", "program": "dft", "energy_above_hull_meV_per_atom": 14, "band_gap_eV": 1.91, "band_gap_with_spin_orbit_eV": 1.71, "magnetic_order": "none"}, "notes_on_the_results": {"notes": ["With 2% less and more volume (steps of 0.02 in ln V), and the shape and atoms relaxed, the pressure changes by +1.22 and −1.12 GPa, which is a bulk modulus of 58.6 GPa. Each 1% of volume changes a by 0.31% and c by 0.38%.", "The r²SCAN+rVV10 gap changes by +22 meV when squeezed and by −24 meV when stretched, so dE/d ln V is −1.17 eV and dE/dP is 19.9 meV per GPa.", "The least direct gap changes by +17 meV when squeezed and by −15 meV when stretched, so its dE/d ln V is −0.81 eV and its dE/dP is 13.8 meV per GPa.", "Its elastic constants didn't settle whether the structure is mechanically stable, and these results are for it with its symmetry kept.", "A slope of under 1 eV in the volume is within the method's error, so even its sign is unsure."]}, "run_times": {"this_property": ["r²SCAN+rVV10 relaxation in a fixed cell, 5 runs (8 atoms, 242 k-points): from 9 s (3 steps) to 15 s (4 steps) on 16 vCPUs (AMD EPYC), summing to 57 s.", "r²SCAN+rVV10 single point with band energies, 3 runs (8 atoms, 49 k-points, bands at 27 k-points): 8 to 12 s each on 4 vCPUs (AMD EPYC), summing to 29 s.", "Together these used 17 vCPU-minutes."]}}